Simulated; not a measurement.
{"formula": "Na2LiUS4", "space_group": "P2/m", "property": "magnetic ground state among collinear orders", "method": {"name": "r²SCAN", "program": "dft", "known_error": "On compounds of Ce, Yb and the actinides in our tests, it told rightly whether a magnet has a net moment or is an antiferromagnet in 29 of 41, and gave moments to 30 of 43 that have no magnetic order. Its competing phases and elements may have used any of our builds. Put on one zero, their energies agreed within 0.13 meV per atom in nine of ten, but about one magnetic run in fifty ended in another state."}, "notes": ["The moments are spins alone, and a site's is that within a sphere whose radius is about 0.4 of its atom's shortest bond.", "A label such as S1 counts that element's sites, in the structure's order.", "The values with spin–orbit coupling rest on a further run, with no atom moved and the spins started along c. All the others leave it out. A small change in an actinide's spin doesn't show that the coupling matters little.", "A partly filled 5f shell has several states in r²SCAN, and a calculation can end in one that is up to 0.1 eV per atom above the lowest, with another gap and another ranking of the magnetic orders.", "The moments on uranium are the spins alone, without the orbital moment, which opposes the spin and is usually as large or larger. The real moments on uranium, and their order, may be quite different, or they may vanish.", "r²SCAN puts the filled 5f levels of uranium too high and the empty ones too low, so the real gap may be much wider than r²SCAN's.", "With spin–orbit coupling a gap in r²SCAN is usually too narrow, so it needn't be nearer the real one than the gap without."], "caution": "Some of these results are doubtful; see the notes after them.", "values": {"magnetic_order": "antiferromagnetic", "kind_of_order_is_decided_in_this_method": true, "net_moment_μB_per_formula_unit": 0.0, "site_moments_μB": {"U": [1.17, -1.17], "S1": [0.07, -0.07]}, "with_spin_orbit": {"sizes_of_spin_moments_μB": {"U": 1.06}}, "without_it_on_the_same_k_points": {"sizes_of_spin_moments_μB": {"U": 1.17}}, "list_of_orders": [{"order": "the ground state's order (spins opposed in all of the U–U pairs at 4.01 Å, none at 6.55 Å and none at 6.86 Å)", "energy_meV_per_magnetic_atom": -6.4}, {"order": "spins opposed in all of the U–U pairs at 4.01 Å, none at 6.55 Å and all at 6.86 Å", "energy_meV_per_magnetic_atom": -5.3}, {"order": "spins opposed in all of the U–U pairs at 4.01 Å, all at 6.55 Å and none at 6.86 Å", "energy_meV_per_magnetic_atom": -4.2}, {"order": "spins opposed in all of the U–U pairs at 4.01 Å, all at 6.55 Å and all at 6.86 Å", "energy_meV_per_magnetic_atom": -3.2}, {"order": "parallel spins", "energy_meV_per_magnetic_atom": 0}]}, "structure": {"cell": {"a": 6.55, "b": 4.009, "c": 6.862, "beta": 107.81}, "sites": [["Na", "1a", 0, 0, 0], ["Na", "1e", 0.5, 0.5, 0], ["Li", "1f", 0, 0.5, 0.5], ["U", "1g", 0.5, 0, 0.5], ["S", "2m", 0.258, 0, 0.7233], ["S", "2n", 0.2627, 0.5, 0.2799]], "relaxed_in": "r²SCAN", "starting_structure": "a calculated one from the Alexandria database"}, "ground_state": {"method": "r²SCAN", "program": "dft", "energy_above_hull_meV_per_atom": 20}, "notes_on_the_results": {"notes": ["By their coarse meshes of k-points, the list's energies can be several meV off.", "Spins are opposed in all of the U–U pairs at 4.01 Å. The spins form alternating (010) layers, 4.0 Å apart.", "This is the lowest state found from nine collinear starts. The list's distances and energies, per U, are from rougher runs with fewer k-points, on the structure relaxed from parallel spins. With the full k-points, and relaxed only where that promised a gain, this state lies 6.2 meV per U below parallel spins. Relaxing this order promised next to no gain, so its structure is the one to which the parallel start relaxed. The list leaves out further states, from −1.3 up."]}}